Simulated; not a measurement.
{"formula": "C14H20Br3IN2", "space_group": "C2/c", "property": "relaxed structure and formation energy", "method": {"name": "r²SCAN+rVV10", "program": "dft", "known_error": "On molecular and organic crystals with hydrogen in our tests, none with a Hubbard U, it put 14 formation energies 0.1 eV per atom below their measured enthalpies, and made volumes 5% too small, on average. Its competing phases and elements may have used any of our builds. Put on one zero, their energies agreed within 0.13 meV per atom in nine of ten, but about one magnetic run in fifty ended in another state."}, "notes": ["The values with spin–orbit coupling rest on a further run, with no atom moved. All the others leave it out.", "The hull is built from a list of measured and predicted phases of these elements, in the same method. Most of those were relaxed by a learned potential and then loosely by DFT, which in a few left the potential's cell as it was.", "The formation energy leaves out zero-point energy, which matters with so much hydrogen, and in our tests those of compounds rich in N–H bonds lay 0.06 to 0.19 eV per atom below their measured enthalpies.", "The cohesive energy is relative to free atoms, and not to free molecules.", "An organic compound can lie far above the hull and still keep, since its bonds change only over high barriers.", "The groups are judged by their atoms' distances, and leave out bonds to metals.", "A label such as C1 counts that element's sites, in the structure's order.", "Our list of phases has no other structure of this formula, so none was compared.", "In a crystal of molecules, the gap in r²SCAN+rVV10 was typically 35 to 45% narrower than by G₀W₀ in our tests.", "With spin–orbit coupling a gap in r²SCAN+rVV10 is usually too narrow, so it needn't be nearer the real one than the gap without."], "caution": "Some of these results are doubtful; see the notes after them.", "values": {"formation_energy_eV_per_atom": -0.171, "energy_above_hull_meV_per_atom": 111, "cohesive_energy_eV_per_atom": 4.42, "band_gap_eV": 2.74, "gap_is_direct": true, "least_direct_gap_eV": 2.74, "density_g_per_cm3": 2.02, "volume_Å3_per_atom": 12.0, "magnetic_order": "none", "formation_energy_with_spin_orbit_eV_per_atom": -0.171, "band_gap_with_spin_orbit_eV": 2.56, "least_direct_gap_with_spin_orbit_eV": 2.57, "covalent_groups_of_non_metals_per_formula_unit": {"C7H10N": 2, "IBr2": 1}, "dimensions_of_bonding": 0, "is_polar": false, "nearest_neighbours_Å": {"H–N": 1.04, "C–H": 1.08, "C–N": 1.35, "H–Br": 2.26, "I–Br": 2.72}, "neighbours": {"C1 and C7": "3 H at 1.09 to 1.10 Å and 1 C at 1.48 to 1.49 Å", "C2 and C5": "1 N at 1.35 Å and 2 C at 1.38 to 1.49 Å", "C3, C4 and C6": "1 H at 1.08 Å and 2 C at 1.38 to 1.39 Å (C–C–C 119 to 121°)", "H1, H2, H3, H5, H6, H7, H8, H9 and H10": "1 C at 1.08 to 1.10 Å", "H4": "1 N at 1.04 Å, facing 1 Br at 2.26 Å (N–H···Br 176°)", "N": "1 H at 1.04 Å and 2 C at 1.35 Å (C–N–C 125°)", "I": "2 Br at 2.72 Å (178° apart)", "Br1": "2 H at 2.26 Å (79° apart)", "Br2": "1 I at 2.72 Å"}, "lowest_mixture_of_other_formulas": [{"formula": "CH4", "space_group": "I-43m", "share_of_atoms": 0.348, "formation_energy_eV_per_atom": -0.258, "structure_is_from": "the Materials Project"}, {"formula": "NH4Br", "space_group": "P-43m", "share_of_atoms": 0.3, "formation_energy_eV_per_atom": -0.6, "structure_is_from": "the Materials Project"}, {"formula": "C", "share_of_atoms": 0.28}, {"formula": "HBr", "space_group": "Cmc2_1", "share_of_atoms": 0.043, "formation_energy_eV_per_atom": -0.264, "structure_is_from": "the Materials Project"}, {"formula": "I7Br", "space_group": "Cm", "share_of_atoms": 0.029, "formation_energy_eV_per_atom": -0.033, "structure_is_from": "our own calculations"}], "energy_above_that_mixture_meV_per_atom": 111}, "structure": {"cell": {"a": 13.876, "b": 10.853, "c": 13.398, "beta": 107.89}, "sites": [["C", "8f", 0.0579, 0.1435, 0.4844], ["C", "8f", 0.0482, 0.1854, 0.0633], ["C", "8f", 0.0947, 0.2741, 0.02], ["C", "8f", 0.1927, 0.311, 0.0744], ["C", "8f", 0.1967, 0.1693, 0.2122], ["C", "8f", 0.2563, 0.2406, 0.8293], ["C", "8f", 0.2556, 0.3918, 0.6854], ["H", "8f", 0.077, 0.1419, 0.5697], ["H", "8f", 0.0706, 0.0526, 0.4559], ["H", "8f", 0.0542, 0.3137, 0.9445], ["H", "8f", 0.0675, 0.0672, 0.1874], ["H", "8f", 0.1093, 0.2085, 0.4638], ["H", "8f", 0.1797, 0.2127, 0.7867], ["H", "8f", 0.1825, 0.4308, 0.6833], ["H", "8f", 0.1964, 0.0352, 0.3289], ["H", "8f", 0.2424, 0.3238, 0.6225], ["H", "8f", 0.2287, 0.3809, 0.0404], ["N", "8f", 0.1016, 0.1365, 0.1567], ["I", "4e", 0, 0.4366, 0.25], ["Br", "4e", 0, 0.9067, 0.25], ["Br", "8f", 0.187, 0.4318, 0.3945]], "relaxed_in": "r²SCAN+rVV10", "before_relaxation": {"source": "a measured one from the Crystallography Open Database", "space_group": "C2/c", "cell": {"a": 13.863, "b": 11.362, "c": 13.896, "beta": 108.89}, "sites": [["C", "8f", 0.0487, 0.1579, 0.4851], ["C", "8f", 0.0574, 0.2008, 0.0649], ["C", "8f", 0.1058, 0.2863, 0.0278], ["C", "8f", 0.2038, 0.3195, 0.0814], ["C", "8f", 0.2069, 0.1817, 0.2109], ["C", "8f", 0.2471, 0.2305, 0.8278], ["C", "8f", 0.2469, 0.3799, 0.6908], ["H", "8f", 0.0544, 0.1258, 0.5506], ["H", "8f", 0.0643, 0.0979, 0.4437], ["H", "8f", 0.072, 0.322, 0.9659], ["H", "8f", 0.0824, 0.0973, 0.1793], ["H", "8f", 0.0955, 0.2222, 0.4931], ["H", "8f", 0.1817, 0.2057, 0.7909], ["H", "8f", 0.1855, 0.4188, 0.691], ["H", "8f", 0.2058, 0.0631, 0.3186], ["H", "8f", 0.2312, 0.3237, 0.6363], ["H", "8f", 0.2363, 0.3765, 0.055], ["N", "8f", 0.1116, 0.1517, 0.1556], ["I", "4e", 0, 0.4356, 0.25], ["Br", "4e", 0, 0.9441, 0.25], ["Br", "8f", 0.1856, 0.4319, 0.3958]]}}, "measured": ["Measured at an unlisted temperature: a = 13.863 Å, b = 11.362 Å, c = 13.896 Å and β = 108.89° (Al-Far et al., Acta Crystallographica E, 2012; COD 2236551). The relaxed volume is 7.3% smaller. In the measured cell, the relaxed fractional coordinates put the farthest atom 0.54 Å from its measured place."], "notes_on_the_results": {"notes": ["DFT reaches this structure both by itself and after a learned potential has taken the relaxation's first steps. No distortion of lower symmetry was looked for, except any that an order of spins or orbitals brings, so the crystal may be unstable against one.", "The crystal's relaxation moved far from the starting structure.", "Its volume ends 7% smaller than in the measured structure from which it began. The calculation leaves out thermal and zero-point expansion.", "The strongest bonds, judged by their lengths, form separate C₇H₁₀N and IBr₂ groups and single Br atoms, and the shortest contact between those is H–Br at 2.26 Å. Between atoms other than H it is C–C at 3.20 Å.", "The formation energy is relative to graphite, H₂ molecules, N₂ molecules, solid I₂ and solid Br₂.", "No moments survive from a start with parallel spins.", "The band gap is direct, at Γ. The conduction bands are as low at the zone-boundary point k = (1, 0, 0), to within 0.01 eV. Here k is in the reciprocal axes of the conventional cell."]}, "run_times": {"relaxation_and_ground_state": ["The learned potential PET-MAD, first guess at the structure, which DFT may not use (80 atoms): 58 s on 4 vCPUs (AMD EPYC).", "r²SCAN+rVV10 single point, 3 runs (80 atoms): from 13 s (9 k-points) to 36 s (12 k-points, spin-polarised) on 16 vCPUs (Intel Xeon), summing to 81 s.", "r²SCAN+rVV10 relaxation, 4 runs (80 atoms): from 20 s (9 k-points, 6 steps) to 2.5 min (12 k-points, 13 steps) on 16 vCPUs, summing to 3.9 min.", "r²SCAN+rVV10 single point with band energies, 2 runs (80 atoms, 15 k-points): 23 s (bands at 20 k-points) and 30 s (bands at 56 k-points) on 16 vCPUs.", "r²SCAN+rVV10+SOC single point with band energies, 2 runs (80 atoms, 9 k-points): 60 s (bands at 11 k-points) and 62 s (with a search for the band edges over many further k-points) on 16 vCPUs (Intel Xeon).", "Together these used 2.2 vCPU-hours."]}}